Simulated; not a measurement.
{"material": "MgAg on 4H-SiC(000-1)", "family": "contacts to silicon carbide", "design": {"semiconductor": "4H-SiC", "face": "(000-1)", "contact": "MgAg"}, "name": "MgAg on 4H-SiC(000-1)", "semiconductor": "4H-SiC", "semiconductor_face": "(000-1)", "contact": "MgAg", "contact_structure": "relaxed from COD 1509456", "contact_space_group": "Pm-3m", "spin": "none, so any magnetic order is left out", "terminating_element": null, "segregated_element": null, "method": "Periodic cells of alternating semiconductor and contact, each with two interfaces and its own orientation of the contact, which takes the strain. The learned potential PET-MAD chose each cell's endings and arrangement. Our DFT code then relaxed all but the semiconductor's middle in r²SCAN (PAW, 480 eV). A barrier joins r²SCAN's Fermi level to the bulk's HSE06 band edges through the electrostatic potential in that middle, with spin–orbit coupling in the valence edge. It is the named face's, and the interface energy is the mean of that face's and the opposite one's. The interface energy is against the bulk semiconductor and the strained contact, whose strain energy is the learned potential's, at the chemical potentials given, which are in the middle of any range that is left free, and against the pure element for any added atoms. That with no reservoir has each cell at the potentials that favour it least, of those that the two crystals allow. A relaxation has settled once its forces are under 0.12 eV/Å and the next step promises under 0.03 eV, or once they are under 0.35 eV/Å and two steps have gained under 0.03 eV.", "check_against_measurements": {"summary": "This method failed its comparison with measurements on such contacts. Against 8 published barriers of cleanly laid or reacted contacts on bare 6H-SiC, it was 0.39 eV off (root mean square), and 0.18 eV too high on average. Seven more, on oxygen-covered 3C-SiC, were 0.71 eV too low. Over all 15, the difference between two contacts was 0.51 eV off, which is worse than the 0.41 eV of predicting none, and had the right sign in only 12 of 23 pairs that differ by 0.2 eV or more. Most compounds, and interface energies, are unchecked. The calculated gaps are 0.11 to 0.14 eV under the measured ones in Hara's thesis (Kyoto University). So these values are this method's, and aren't known to be a real contact's.", "properties": {}}, "notes": ["on this polar face the barrier is rough, as the potential's slope in the semiconductor's middle is followed in a straight line to the face", "every interface is clean and at 0 K; the search lets the outer 3 to 4 Å of each crystal mix, which for a reactive metal can take up most or all of the contact, as that may be only 11 Å thick", "the search is short and can miss the lowest arrangement, and the barriers have no image lowering or band bending", "the k-mesh is shifted to leave out the zone's centre, so states at a band's very edge aren't sampled; a negative barrier means that the Fermi level lies in the band, and its size is rough", "VASP supplied the band edges' small steps from the k-mesh to the true extrema, and the spin–orbit shift", "the search could add or remove outer atoms, so the element that meets the contact needn't be the one that usually ends this face"], "electron_barrier_eV": 1.94, "hole_barrier_eV": 1.19, "hse06_band_gap_eV": 3.14, "interface_energy_J_per_m2": 1.93, "interface_energy_with_no_reservoir_J_per_m2": 2.07, "values_are": "means over the cells", "cells_without_a_result": 0, "barrier_standard_error_eV": 0.19, "barrier_standard_error_is": "from the 0.27 eV by which such a contact's cells usually scatter", "chemical_potentials_against_the_elements_eV": {"Si": -0.36, "C": -0.36, "Mg": -0.21, "Ag": -0.21}, "cells": [{"contact_face": "(111)", "contact_strains_percent": [0.6, 0.6], "area_angstrom2": 57.4, "formula": "C63Ag18Mg21Si63", "electron_barrier_eV": 1.77, "hole_barrier_eV": 1.36, "interface_energy_J_per_m2": 1.83, "rough_electron_barrier_at_the_opposite_face_eV": 1.42, "k_mesh": [4, 4, 1], "largest_force_eV_per_angstrom": 0.06, "relaxation_settled": true, "thickest_mixed_layer_angstrom": 0.0, "contact_atoms": 39, "contact_atoms_over_3.6_angstrom_from_the_semiconductors": 26, "structure_from_the_learned_potential": {"lattice_angstrom": [[6.152, 5.327, 0.0], [-7.689, 2.664, 0.0], [-1.502, 2.499, 35.535]], "species": ["Ag", "Ag", "Ag", "Mg", "Mg", "Mg", "Ag", "Ag", "Mg", "Mg", "Mg", "Ag", "Si", "Si", "Si", "Si", "Si", "Si", "Si", "C", "C", "C", "C", "C", "C", "C", "Si", "Si", "Si", "Si", "Si", "Si", "Si", "C", "C", "C", "C", "C", "C", "C", "Si", "Si", "Si", "Si", "Si", "Si", "Si", "C", "C", "C", "C", "C", "C", "C", "Si", "Si", "Si", "Si", "Si", "Si", "Si", "C", "C", "C", "C", "C", "C", "C", "Si", "Si", "Si", "Si", "Si", "Si", "Si", "C", "C", "C", "C", "C", "C", "C", "Si", "Si", "Si", "Si", "Si", "Si", "Si", "C", "C", "C", "C", "C", "C", "C", "Si", "Si", "Si", "Si", "Si", "Si", "Si", "C", "C", "C", "C", "C", "C", "C", "Si", "Si", "Si", "Si", "Si", "Si", "Si", "C", "C", "C", "C", "C", "C", "C", "Si", "Si", "Si", "Si", "Si", "Si", "Si", "C", "C", "C", "C", "C", "C", "C", "Mg", "Mg", "Mg", "Mg", "Mg", "Ag", "Ag", "Ag", "Mg", "Ag", "Ag", "Ag", "Mg", "Mg", "Mg", "Ag", "Ag", "Ag", "Mg", "Mg", "Mg", "Ag", "Ag", "Ag", "Mg", "Mg", "Mg"], "cartesian_positions_angstrom": [[-2.468, 6.227, -15.343], [-4.159, 1.827, -15.428], [0.587, 2.814, -15.369], [-2.123, 3.585, -14.276], [-6.61, 2.853, -14.228], [2.71, 4.43, -14.219], [0.068, 5.387, -13.393], [-4.586, 4.524, -12.689], [-4.066, 1.696, -12.718], [0.367, 2.85, -12.666], [-2.312, 6.297, -12.642], [-1.501, 0.902, -12.554], [0.01, 5.34, -10.54], [-1.548, 2.62, -10.387], [3.126, 5.348, -10.393], [-0.033, 0.041, -10.384], [-3.127, 5.285, -10.373], [1.603, 2.651, -10.373], [-4.627, 2.722, -10.375], [-1.538, 6.208, -9.836], [0.009, 3.567, -9.833], [1.538, 6.223, -9.826], [-3.062, 3.535, -9.728], [3.086, 3.58, -9.728], [-6.17, 3.554, -9.734], [-1.536, 0.892, -9.658], [-1.542, 6.221, -7.902], [0.005, 3.55, -7.901], [1.533, 6.218, -7.901], [-3.072, 3.545, -7.848], [3.085, 3.561, -7.849], [-6.156, 3.555, -7.853], [-1.541, 0.895, -7.805], [-1.528, 4.447, -7.278], [-0.005, 7.099, -7.264], [1.535, 4.446, -7.268], [-4.613, 4.442, -7.25], [0.004, 1.784, -7.24], [4.622, 4.441, -7.233], [-3.093, 1.773, -7.235], [0.002, 1.785, -5.344], [1.529, 4.448, -5.358], [-4.614, 4.443, -5.351], [4.624, 4.432, -5.34], [-3.081, 1.781, -5.342], [-1.525, 4.439, -5.365], [0.0, 7.095, -5.354], [-6.151, 3.548, -4.727], [3.07, 3.558, -4.726], [-3.07, 3.562, -4.726], [-1.533, 6.207, -4.72], [-1.539, 0.888, -4.723], [0.003, 3.552, -4.719], [1.54, 6.218, -4.72], [-6.152, 3.552, -2.832], [3.076, 3.552, -2.832], [-3.076, 3.552, -2.832], [-1.538, 6.215, -2.832], [-1.538, 0.888, -2.832], [0.0, 3.552, -2.832], [1.538, 6.215, -2.832], [-4.614, 2.664, -2.209], [-3.076, 5.327, -2.209], [-1.538, 2.664, -2.209], [0.0, 5.327, -2.209], [0.0, 0.0, -2.209], [1.538, 2.664, -2.209], [3.076, 5.327, -2.209], [-4.614, 2.664, -0.315], [-3.076, 5.327, -0.315], [-1.538, 2.664, -0.315], [0.0, 5.327, -0.315], [0.0, 0.0, -0.315], [1.538, 2.664, -0.315], [3.076, 5.327, -0.315], [-6.152, 3.552, 0.315], [3.076, 3.552, 0.315], [-3.076, 3.552, 0.315], [-1.538, 6.215, 0.315], [-1.538, 0.888, 0.315], [0.0, 3.552, 0.315], [1.538, 6.215, 0.315], [-6.152, 3.552, 2.203], [3.076, 3.552, 2.203], [-3.076, 3.552, 2.203], [-1.538, 6.215, 2.203], [-1.538, 0.888, 2.203], [0.0, 3.552, 2.203], [1.538, 6.215, 2.203], [0.0, 1.776, 2.826], [1.538, 4.44, 2.826], [-4.614, 4.44, 2.826], [4.614, 4.44, 2.826], [-3.076, 1.776, 2.826], [-1.538, 4.44, 2.826], [0.0, 7.103, 2.826], [-0.013, 1.782, 4.723], [1.527, 4.423, 4.724], [-4.619, 4.444, 4.72], [4.63, 4.427, 4.725], [-3.067, 1.785, 4.725], [-1.546, 4.432, 4.718], [0.003, 7.106, 4.722], [-6.162, 3.562, 5.351], [3.077, 3.558, 5.348], [-3.083, 3.561, 5.356], [-1.52, 6.201, 5.358], [-1.541, 0.873, 5.352], [-0.018, 3.551, 5.369], [1.544, 6.208, 5.34], [-1.524, 6.216, 7.242], [-3.078, 3.55, 7.238], [-6.138, 3.564, 7.24], [-0.005, 3.552, 7.257], [-1.545, 0.877, 7.241], [3.072, 3.549, 7.237], [1.546, 6.202, 7.237], [-3.071, 5.333, 7.841], [0.009, 5.324, 7.882], [-1.543, 2.652, 7.857], [-7.676, 2.672, 7.852], [-4.613, 2.657, 7.848], [1.535, 2.674, 7.889], [3.074, 5.312, 7.877], [-3.062, 5.328, 9.72], [-1.563, 2.642, 9.755], [-1.524, 7.991, 9.738], [0.015, 5.294, 9.794], [-4.602, 2.664, 9.731], [1.533, 2.681, 9.806], [3.056, 5.321, 9.788], [1.519, 6.231, 10.375], [-0.03, 3.52, 10.456], [-3.076, 3.572, 10.386], [-1.537, 6.213, 10.432], [3.105, 3.536, 10.429], [-1.522, 0.87, 10.407], [-6.145, 3.55, 10.427], [-1.541, 4.423, 11.963], [-4.594, 4.418, 11.924], [-0.032, 1.78, 12.028], [0.03, 7.074, 11.978], [4.528, 4.5, 11.959], [2.768, 6.824, 12.316], [-3.062, 3.526, 14.089], [-1.543, 7.816, 14.022], [1.571, 4.401, 13.354], [-0.814, 5.19, 14.51], [3.607, 5.986, 14.681], [-5.785, 4.486, 14.392], [1.094, 7.145, 15.299], [-3.49, 6.015, 15.366], [5.586, 7.89, 15.45], [1.587, 4.394, 16.291], [3.167, 8.755, 16.841], [-1.463, 7.937, 16.678], [0.558, 9.746, 17.303], [3.625, 6.05, 17.439], [-0.909, 5.246, 17.377], [1.112, 7.056, 18.391], [-3.517, 6.056, 18.393], [5.672, 7.909, 18.431], [1.612, 4.353, 19.328], [3.15, 8.786, 19.649], [-1.477, 7.884, 19.359]]}, "structure_relaxed_in_r2scan": {"lattice_angstrom": [[6.152, 5.327, 0.0], [-7.689, 2.664, 0.0], [-1.497, 2.517, 35.536]], "species": ["Ag", "Ag", "Ag", "Mg", "Mg", "Mg", "Ag", "Ag", "Mg", "Mg", "Mg", "Ag", "Si", "Si", "Si", "Si", "Si", "Si", "Si", "C", "C", "C", "C", "C", "C", "C", "Si", "Si", "Si", "Si", "Si", "Si", "Si", "C", "C", "C", "C", "C", "C", "C", "Si", "Si", "Si", "Si", "Si", "Si", "Si", "C", "C", "C", "C", "C", "C", "C", "Si", "Si", "Si", "Si", "Si", "Si", "Si", "C", "C", "C", "C", "C", "C", "C", "Si", "Si", "Si", "Si", "Si", "Si", "Si", "C", "C", "C", "C", "C", "C", "C", "Si", "Si", "Si", "Si", "Si", "Si", "Si", "C", "C", "C", "C", "C", "C", "C", "Si", "Si", "Si", "Si", "Si", "Si", "Si", "C", "C", "C", "C", "C", "C", "C", "Si", "Si", "Si", "Si", "Si", "Si", "Si", "C", "C", "C", "C", "C", "C", "C", "Si", "Si", "Si", "Si", "Si", "Si", "Si", "C", "C", "C", "C", "C", "C", "C", "Mg", "Mg", "Mg", "Mg", "Mg", "Ag", "Ag", "Ag", "Mg", "Ag", "Ag", "Ag", "Mg", "Mg", "Mg", "Ag", "Ag", "Ag", "Mg", "Mg", "Mg", "Ag", "Ag", "Ag", "Mg", "Mg", "Mg"], "cartesian_positions_angstrom": [[-2.471, 6.207, -15.292], [-4.149, 1.787, -15.384], [0.586, 2.772, -15.318], [-2.134, 3.58, -14.17], [-6.593, 2.826, -14.13], [2.675, 4.407, -14.136], [0.036, 5.363, -13.394], [-4.586, 4.517, -12.636], [-4.104, 1.646, -12.665], [0.363, 2.84, -12.623], [-2.306, 6.314, -12.595], [-1.519, 0.914, -12.573], [0.009, 5.334, -10.53], [-1.543, 2.62, -10.402], [3.134, 5.357, -10.405], [-0.035, 0.052, -10.403], [-3.13, 5.29, -10.39], [1.606, 2.656, -10.391], [-4.623, 2.728, -10.39], [-1.537, 6.218, -9.844], [0.009, 3.561, -9.831], [1.538, 6.222, -9.832], [-3.057, 3.539, -9.744], [3.088, 3.588, -9.737], [-6.168, 3.556, -9.748], [-1.533, 0.898, -9.658], [-1.534, 6.216, -7.911], [0.004, 3.56, -7.906], [1.535, 6.217, -7.907], [-3.066, 3.546, -7.864], [3.082, 3.57, -7.862], [-6.16, 3.554, -7.866], [-1.536, 0.893, -7.815], [-1.53, 4.446, -7.265], [-0.001, 7.1, -7.266], [1.535, 4.449, -7.26], [-4.611, 4.444, -7.258], [0.006, 1.794, -7.237], [4.628, 4.435, -7.238], [-3.088, 1.775, -7.237], [0.004, 1.786, -5.348], [1.536, 4.445, -5.359], [-4.612, 4.441, -5.358], [4.621, 4.435, -5.348], [-3.084, 1.776, -5.348], [-1.533, 4.443, -5.361], [-0.0, 7.102, -5.361], [-6.15, 3.551, -4.725], [3.075, 3.554, -4.725], [-3.073, 3.555, -4.725], [-1.534, 6.214, -4.721], [-1.537, 0.89, -4.723], [0.002, 3.558, -4.72], [1.534, 6.216, -4.721], [-6.152, 3.552, -2.832], [3.076, 3.552, -2.832], [-3.076, 3.552, -2.832], [-1.538, 6.215, -2.832], [-1.538, 0.888, -2.832], [0.0, 3.552, -2.832], [1.538, 6.215, -2.832], [-4.614, 2.664, -2.209], [-3.076, 5.327, -2.209], [-1.538, 2.664, -2.209], [0.0, 5.327, -2.209], [0.0, 0.0, -2.209], [1.538, 2.664, -2.209], [3.076, 5.327, -2.209], [-4.614, 2.664, -0.315], [-3.076, 5.327, -0.315], [-1.538, 2.664, -0.315], [0.0, 5.327, -0.315], [0.0, 0.0, -0.315], [1.538, 2.664, -0.315], [3.076, 5.327, -0.315], [-6.152, 3.552, 0.315], [3.076, 3.552, 0.315], [-3.076, 3.552, 0.315], [-1.538, 6.215, 0.315], [-1.538, 0.888, 0.315], [0.0, 3.552, 0.315], [1.538, 6.215, 0.315], [-6.152, 3.552, 2.203], [3.076, 3.552, 2.203], [-3.076, 3.552, 2.203], [-1.538, 6.215, 2.203], [-1.538, 0.888, 2.203], [0.0, 3.552, 2.203], [1.538, 6.215, 2.203], [0.0, 1.776, 2.826], [1.538, 4.44, 2.826], [-4.614, 4.44, 2.826], [4.614, 4.44, 2.826], [-3.076, 1.776, 2.826], [-1.538, 4.44, 2.826], [0.0, 7.103, 2.826], [0.001, 1.774, 4.724], [1.538, 4.439, 4.722], [-4.612, 4.44, 4.721], [4.614, 4.438, 4.722], [-3.076, 1.772, 4.722], [-1.534, 4.438, 4.72], [0.003, 7.104, 4.722], [-6.149, 3.554, 5.351], [3.074, 3.551, 5.352], [-3.073, 3.55, 5.343], [-1.532, 6.214, 5.345], [-1.537, 0.884, 5.352], [0.002, 3.549, 5.355], [1.538, 6.213, 5.355], [-1.526, 6.211, 7.232], [-3.07, 3.551, 7.23], [-6.146, 3.557, 7.242], [0.001, 3.544, 7.249], [-1.538, 0.879, 7.245], [3.075, 3.555, 7.244], [1.542, 6.211, 7.249], [-3.066, 5.332, 7.833], [0.004, 5.317, 7.874], [-1.541, 2.655, 7.855], [-7.677, 2.656, 7.851], [-4.61, 2.67, 7.844], [1.54, 2.667, 7.882], [3.077, 5.322, 7.875], [-3.066, 5.338, 9.713], [-1.564, 2.629, 9.753], [-1.525, 7.983, 9.737], [0.017, 5.294, 9.78], [-4.598, 2.668, 9.733], [1.535, 2.687, 9.794], [3.063, 5.325, 9.79], [1.529, 6.237, 10.372], [-0.035, 3.517, 10.44], [-3.074, 3.577, 10.37], [-1.534, 6.203, 10.426], [3.106, 3.538, 10.425], [-1.515, 0.864, 10.398], [-6.141, 3.546, 10.425], [-1.54, 4.387, 11.918], [-4.602, 4.414, 11.911], [-0.02, 1.776, 11.997], [-0.027, 7.056, 11.975], [4.517, 4.516, 11.986], [2.633, 6.793, 12.358], [-3.041, 3.521, 14.127], [-1.514, 7.924, 14.059], [1.574, 4.388, 13.402], [-0.836, 5.262, 14.481], [3.6, 6.003, 14.719], [-5.717, 4.521, 14.411], [1.09, 7.154, 15.327], [-3.484, 6.031, 15.368], [5.596, 7.906, 15.384], [1.579, 4.396, 16.299], [3.14, 8.759, 16.913], [-1.503, 7.89, 16.739], [0.528, 9.743, 17.306], [3.61, 6.048, 17.458], [-0.907, 5.239, 17.366], [1.112, 7.055, 18.398], [-3.516, 6.035, 18.421], [5.656, 7.92, 18.453], [1.611, 4.34, 19.403], [3.158, 8.778, 19.716], [-1.485, 7.876, 19.427]]}}, {"contact_face": "(111)", "contact_strains_percent": [-1.2, -1.2], "area_angstrom2": 73.7, "formula": "C72Ag24Mg26Si76", "electron_barrier_eV": 2.11, "hole_barrier_eV": 1.02, "interface_energy_J_per_m2": 2.03, "rough_electron_barrier_at_the_opposite_face_eV": 1.36, "k_mesh": [4, 4, 1], "largest_force_eV_per_angstrom": 0.107, "relaxation_settled": true, "thickest_mixed_layer_angstrom": 0.3, "contact_atoms": 50, "contact_atoms_over_3.6_angstrom_from_the_semiconductors": 32, "structure_from_the_learned_potential": {"lattice_angstrom": [[9.227, 0.0, 0.0], [4.614, 7.991, 0.0], [-0.258, -1.696, 33.945]], "species": ["Ag", "Ag", "Ag", "Ag", "Mg", "Mg", "Mg", "Ag", "Mg", "Mg", "Mg", "Ag", "Ag", "Ag", "Si", "Si", "Si", "Si", "Si", "Si", "Si", "Si", "Si", "C", "C", "C", "C", "C", "C", "C", "C", "C", "Si", "Si", "Si", "Si", "Si", "Si", "Si", "Si", "Si", "C", "C", "C", "C", "C", "C", "C", "C", "C", "Si", "Si", "Si", "Si", "Si", "Si", "Si", "Si", "Si", "C", "C", "C", "C", "C", "C", "C", "C", "C", "Si", "Si", "Si", "Si", "Si", "Si", "Si", "Si", "Si", "C", "C", "C", "C", "C", "C", "C", "C", "C", "Si", "Si", "Si", "Si", "Si", "Si", "Si", "Si", "Si", "C", "C", "C", "C", "C", "C", "C", "C", "C", "Si", "Si", "Si", "Si", "Si", "Si", "Si", "Si", "Si", "C", "C", "C", "C", "C", "C", "C", "C", "C", "Si", "Si", "Si", "Si", "Si", "Si", "Si", "Si", "Si", "C", "C", "C", "C", "C", "C", "C", "C", "C", "Si", "Si", "Si", "Si", "Si", "Si", "Si", "Si", "Si", "C", "C", "C", "C", "C", "C", "C", "C", "C", "Mg", "Si", "Si", "Mg", "Si", "Mg", "Si", "Mg", "Ag", "Ag", "Ag", "Ag", "Mg", "Mg", "Mg", "Mg", "Ag", "Ag", "Ag", "Ag", "Mg", "Mg", "Mg", "Mg", "Ag", "Ag", "Ag", "Ag", "Mg", "Mg", "Mg", "Mg", "Ag", "Ag", "Ag", "Ag", "Mg", "Mg", "Mg", "Mg"], "cartesian_positions_angstrom": [[8.56, 1.401, -15.186], [3.777, 1.415, -15.167], [10.792, 5.228, -15.143], [6.166, 5.322, -14.778], [3.778, 3.962, -13.836], [8.56, 3.949, -13.832], [1.547, 0.104, -13.883], [1.559, 2.66, -12.988], [7.76, 0.925, -12.675], [4.548, 0.929, -12.658], [10.773, 6.152, -12.645], [4.531, 6.296, -12.523], [7.799, 6.297, -12.527], [6.161, 3.408, -12.522], [1.54, 2.668, -10.476], [10.768, 7.996, -10.456], [3.117, 5.333, -10.414], [7.675, 7.961, -10.412], [4.63, 7.961, -10.412], [4.638, 2.698, -10.412], [9.19, 5.334, -10.413], [7.669, 2.697, -10.412], [6.153, 5.333, -10.313], [7.692, 0.892, -9.806], [4.615, 0.892, -9.808], [10.767, 6.217, -9.81], [1.539, 0.888, -9.804], [9.225, 3.556, -9.805], [3.081, 3.556, -9.804], [4.62, 6.216, -9.696], [7.686, 6.216, -9.696], [6.154, 3.562, -9.698], [1.538, 0.887, -7.894], [9.225, 3.556, -7.894], [3.08, 3.556, -7.894], [7.69, 0.89, -7.888], [4.615, 0.891, -7.889], [10.766, 6.218, -7.89], [4.616, 6.218, -7.825], [7.69, 6.217, -7.825], [6.152, 3.556, -7.826], [9.228, 1.779, -7.277], [3.076, 1.778, -7.277], [10.766, 4.442, -7.278], [9.235, 7.11, -7.262], [12.296, 7.109, -7.261], [6.152, 1.77, -7.261], [7.696, 4.438, -7.238], [6.152, 7.114, -7.238], [4.607, 4.438, -7.238], [6.152, 1.773, -5.354], [7.695, 4.439, -5.342], [9.233, 7.108, -5.354], [9.228, 1.778, -5.362], [10.766, 4.441, -5.363], [12.3, 7.108, -5.354], [3.076, 1.778, -5.363], [4.61, 4.438, -5.342], [6.152, 7.111, -5.342], [7.691, 0.89, -4.728], [9.232, 3.55, -4.727], [10.766, 6.215, -4.728], [1.538, 0.894, -4.727], [3.072, 3.551, -4.728], [4.612, 6.218, -4.725], [4.612, 0.89, -4.728], [6.152, 3.55, -4.724], [7.692, 6.218, -4.725], [7.69, 0.888, -2.832], [9.227, 3.552, -2.832], [10.765, 6.215, -2.832], [1.538, 0.888, -2.832], [3.076, 3.552, -2.832], [4.614, 6.215, -2.832], [4.614, 0.888, -2.832], [6.152, 3.552, -2.832], [7.69, 6.215, -2.832], [0.0, 0.0, -2.209], [1.538, 2.664, -2.209], [3.076, 5.327, -2.209], [3.076, 0.0, -2.209], [4.614, 2.664, -2.209], [6.152, 5.327, -2.209], [6.152, 0.0, -2.209], [7.69, 2.664, -2.209], [9.227, 5.327, -2.209], [0.0, 0.0, -0.315], [1.538, 2.664, -0.315], [3.076, 5.327, -0.315], [3.076, 0.0, -0.315], [4.614, 2.664, -0.315], [6.152, 5.327, -0.315], [6.152, 0.0, -0.315], [7.69, 2.664, -0.315], [9.227, 5.327, -0.315], [7.69, 0.888, 0.315], [9.227, 3.552, 0.315], [10.765, 6.215, 0.315], [1.538, 0.888, 0.315], [3.076, 3.552, 0.315], [4.614, 6.215, 0.315], [4.614, 0.888, 0.315], [6.152, 3.552, 0.315], [7.69, 6.215, 0.315], [7.69, 0.888, 2.203], [9.227, 3.552, 2.203], [10.765, 6.215, 2.203], [1.538, 0.888, 2.203], [3.076, 3.552, 2.203], [4.614, 6.215, 2.203], [4.614, 0.888, 2.203], [6.152, 3.552, 2.203], [7.69, 6.215, 2.203], [6.152, 1.776, 2.826], [7.69, 4.44, 2.826], [9.227, 7.103, 2.826], [9.227, 1.776, 2.826], [10.765, 4.44, 2.826], [12.303, 7.103, 2.826], [3.076, 1.776, 2.826], [4.614, 4.44, 2.826], [6.152, 7.103, 2.826], [6.15, 1.765, 4.718], [7.701, 4.445, 4.713], [9.23, 7.114, 4.733], [9.23, 1.766, 4.723], [10.768, 4.437, 4.726], [12.294, 7.099, 4.732], [3.086, 1.768, 4.739], [4.605, 4.449, 4.72], [6.144, 7.102, 4.73], [7.69, 0.886, 5.343], [9.233, 3.542, 5.343], [10.753, 6.204, 5.363], [1.539, 0.884, 5.362], [3.079, 3.55, 5.366], [4.601, 6.217, 5.374], [4.624, 0.893, 5.384], [6.153, 3.556, 5.3], [7.69, 6.219, 5.342], [6.155, 3.566, 7.152], [9.257, 3.516, 7.233], [7.685, 6.26, 7.238], [7.676, 0.861, 7.248], [1.572, 0.867, 7.267], [3.083, 3.551, 7.269], [10.75, 6.213, 7.281], [4.581, 6.227, 7.296], [4.656, 0.859, 7.335], [7.678, 2.666, 7.787], [6.149, 5.335, 7.792], [9.183, 5.289, 7.857], [10.8, 7.961, 7.898], [4.662, 2.692, 7.874], [3.098, 0.002, 7.899], [9.213, 0.017, 7.929], [12.274, 5.321, 7.938], [1.544, 2.652, 7.933], [12.227, 7.138, 9.473], [7.455, 2.898, 9.634], [6.237, 5.132, 9.651], [9.952, 1.284, 9.673], [8.764, 5.075, 9.704], [11.357, 4.078, 9.689], [5.021, 2.966, 9.731], [8.22, 7.801, 10.048], [10.37, 6.206, 11.444], [5.823, 6.653, 11.511], [3.464, 2.301, 11.52], [8.412, 2.299, 11.766], [5.934, 1.106, 11.963], [3.75, 4.972, 12.254], [8.076, 5.026, 12.496], [1.348, 1.027, 12.703], [12.718, 7.637, 12.941], [8.335, 7.732, 13.088], [10.594, 3.731, 13.091], [5.944, 3.592, 13.458], [8.295, 2.33, 14.413], [10.532, 6.306, 14.278], [3.593, 2.343, 14.324], [5.909, 6.363, 14.287], [1.348, 0.997, 15.425], [3.664, 4.973, 15.261], [5.929, 1.021, 15.092], [8.16, 4.978, 15.409], [5.904, 3.618, 16.309], [8.303, 7.651, 16.052], [10.551, 3.715, 16.077], [12.791, 7.638, 16.022], [8.233, 2.332, 17.2], [10.527, 6.309, 17.295], [3.596, 2.325, 17.19], [5.918, 6.319, 17.128], [3.595, 4.991, 18.283], [1.298, 0.977, 18.094], [8.245, 4.997, 18.345], [5.918, 0.965, 18.238]]}, "structure_relaxed_in_r2scan": {"lattice_angstrom": [[9.227, 0.0, 0.0], [4.614, 7.991, 0.0], [-0.258, -1.705, 33.939]], "species": ["Ag", "Ag", "Ag", "Ag", "Mg", "Mg", "Mg", "Ag", "Mg", "Mg", "Mg", "Ag", "Ag", "Ag", "Si", "Si", "Si", "Si", "Si", "Si", "Si", "Si", "Si", "C", "C", "C", "C", "C", "C", "C", "C", "C", "Si", "Si", "Si", "Si", "Si", "Si", "Si", "Si", "Si", "C", "C", "C", "C", "C", "C", "C", "C", "C", "Si", "Si", "Si", "Si", "Si", "Si", "Si", "Si", "Si", "C", "C", "C", "C", "C", "C", "C", "C", "C", "Si", "Si", "Si", "Si", "Si", "Si", "Si", "Si", "Si", "C", "C", "C", "C", "C", "C", "C", "C", "C", "Si", "Si", "Si", "Si", "Si", "Si", "Si", "Si", "Si", "C", "C", "C", "C", "C", "C", "C", "C", "C", "Si", "Si", "Si", "Si", "Si", "Si", "Si", "Si", "Si", "C", "C", "C", "C", "C", "C", "C", "C", "C", "Si", "Si", "Si", "Si", "Si", "Si", "Si", "Si", "Si", "C", "C", "C", "C", "C", "C", "C", "C", "C", "Si", "Si", "Si", "Si", "Si", "Si", "Si", "Si", "Si", "C", "C", "C", "C", "C", "C", "C", "C", "C", "Mg", "Si", "Si", "Mg", "Si", "Mg", "Si", "Mg", "Ag", "Ag", "Ag", "Ag", "Mg", "Mg", "Mg", "Mg", "Ag", "Ag", "Ag", "Ag", "Mg", "Mg", "Mg", "Mg", "Ag", "Ag", "Ag", "Ag", "Mg", "Mg", "Mg", "Mg", "Ag", "Ag", "Ag", "Ag", "Mg", "Mg", "Mg", "Mg"], "cartesian_positions_angstrom": [[8.546, 1.405, -15.164], [3.78, 1.421, -15.169], [10.795, 5.246, -15.125], [6.152, 5.318, -14.746], [3.789, 3.962, -13.812], [8.532, 3.957, -13.825], [1.538, 0.092, -13.865], [1.543, 2.669, -13.002], [7.824, 0.954, -12.613], [4.481, 0.953, -12.614], [10.762, 6.089, -12.587], [4.446, 6.334, -12.551], [7.848, 6.322, -12.543], [6.163, 3.316, -12.556], [1.548, 2.67, -10.51], [10.766, 7.998, -10.418], [3.118, 5.337, -10.409], [7.677, 7.962, -10.416], [4.629, 7.962, -10.411], [4.639, 2.696, -10.416], [9.19, 5.334, -10.412], [7.669, 2.697, -10.412], [6.157, 5.338, -10.331], [7.692, 0.894, -9.794], [4.614, 0.894, -9.791], [10.768, 6.217, -9.796], [1.539, 0.891, -9.811], [9.229, 3.555, -9.812], [3.086, 3.56, -9.805], [4.626, 6.216, -9.694], [7.685, 6.216, -9.692], [6.154, 3.57, -9.701], [1.539, 0.89, -7.906], [9.228, 3.556, -7.906], [3.082, 3.557, -7.903], [7.692, 0.892, -7.886], [4.616, 0.893, -7.886], [10.767, 6.218, -7.887], [4.624, 6.217, -7.824], [7.688, 6.216, -7.825], [6.155, 3.564, -7.828], [9.232, 1.782, -7.272], [3.075, 1.781, -7.271], [10.768, 4.44, -7.273], [9.235, 7.11, -7.253], [12.302, 7.109, -7.255], [6.154, 1.777, -7.255], [7.703, 4.438, -7.229], [6.156, 7.119, -7.228], [4.609, 4.439, -7.228], [6.153, 1.774, -5.354], [7.696, 4.438, -5.341], [9.233, 7.107, -5.353], [9.228, 1.777, -5.364], [10.766, 4.441, -5.364], [12.301, 7.108, -5.354], [3.076, 1.778, -5.364], [4.61, 4.439, -5.34], [6.153, 7.112, -5.34], [7.691, 0.89, -4.726], [9.234, 3.55, -4.726], [10.767, 6.216, -4.726], [1.539, 0.896, -4.726], [3.071, 3.55, -4.726], [4.611, 6.22, -4.721], [4.614, 0.891, -4.726], [6.153, 3.55, -4.721], [7.694, 6.219, -4.721], [7.69, 0.888, -2.832], [9.227, 3.552, -2.832], [10.765, 6.215, -2.832], [1.538, 0.888, -2.832], [3.076, 3.552, -2.832], [4.614, 6.215, -2.832], [4.614, 0.888, -2.832], [6.152, 3.552, -2.832], [7.69, 6.215, -2.832], [0.0, 0.0, -2.209], [1.538, 2.664, -2.209], [3.076, 5.327, -2.209], [3.076, 0.0, -2.209], [4.614, 2.664, -2.209], [6.152, 5.327, -2.209], [6.152, 0.0, -2.209], [7.69, 2.664, -2.209], [9.227, 5.327, -2.209], [0.0, 0.0, -0.315], [1.538, 2.664, -0.315], [3.076, 5.327, -0.315], [3.076, 0.0, -0.315], [4.614, 2.664, -0.315], [6.152, 5.327, -0.315], [6.152, 0.0, -0.315], [7.69, 2.664, -0.315], [9.227, 5.327, -0.315], [7.69, 0.888, 0.315], [9.227, 3.552, 0.315], [10.765, 6.215, 0.315], [1.538, 0.888, 0.315], [3.076, 3.552, 0.315], [4.614, 6.215, 0.315], [4.614, 0.888, 0.315], [6.152, 3.552, 0.315], [7.69, 6.215, 0.315], [7.69, 0.888, 2.203], [9.227, 3.552, 2.203], [10.765, 6.215, 2.203], [1.538, 0.888, 2.203], [3.076, 3.552, 2.203], [4.614, 6.215, 2.203], [4.614, 0.888, 2.203], [6.152, 3.552, 2.203], [7.69, 6.215, 2.203], [6.152, 1.776, 2.826], [7.69, 4.44, 2.826], [9.227, 7.103, 2.826], [9.227, 1.776, 2.826], [10.765, 4.44, 2.826], [12.303, 7.103, 2.826], [3.076, 1.776, 2.826], [4.614, 4.44, 2.826], [6.152, 7.103, 2.826], [6.15, 1.765, 4.716], [7.7, 4.445, 4.712], [9.228, 7.11, 4.729], [9.229, 1.767, 4.721], [10.767, 4.435, 4.724], [12.292, 7.101, 4.731], [3.084, 1.768, 4.736], [4.604, 4.449, 4.717], [6.145, 7.102, 4.726], [7.689, 0.889, 5.344], [9.232, 3.543, 5.341], [10.75, 6.202, 5.362], [1.538, 0.883, 5.356], [3.08, 3.547, 5.361], [4.601, 6.219, 5.367], [4.624, 0.892, 5.378], [6.151, 3.555, 5.295], [7.689, 6.218, 5.34], [6.15, 3.564, 7.14], [9.252, 3.516, 7.226], [7.683, 6.256, 7.228], [7.674, 0.864, 7.244], [1.575, 0.867, 7.252], [3.084, 3.549, 7.259], [10.747, 6.208, 7.278], [4.579, 6.226, 7.281], [4.651, 0.854, 7.319], [7.672, 2.671, 7.786], [6.147, 5.331, 7.784], [9.179, 5.285, 7.863], [10.794, 7.957, 7.895], [4.662, 2.685, 7.868], [3.094, -0.001, 7.89], [9.213, 0.016, 7.915], [12.271, 5.318, 7.928], [1.543, 2.653, 7.924], [12.246, 7.127, 9.438], [7.449, 2.874, 9.624], [6.224, 5.146, 9.631], [9.982, 1.263, 9.652], [8.743, 5.083, 9.701], [11.358, 4.088, 9.671], [5.024, 2.95, 9.71], [8.231, 7.813, 10.032], [10.384, 6.195, 11.452], [5.81, 6.656, 11.501], [3.463, 2.308, 11.501], [8.457, 2.333, 11.739], [5.954, 1.15, 11.971], [3.76, 4.963, 12.287], [8.107, 5.033, 12.57], [1.366, 1.019, 12.716], [12.705, 7.633, 12.982], [8.376, 7.744, 13.077], [10.618, 3.723, 13.116], [5.95, 3.597, 13.517], [8.315, 2.337, 14.408], [10.533, 6.296, 14.305], [3.596, 2.34, 14.336], [5.916, 6.38, 14.299], [1.352, 1.006, 15.482], [3.678, 4.971, 15.262], [5.948, 1.018, 15.038], [8.157, 4.973, 15.489], [5.892, 3.605, 16.343], [8.33, 7.66, 16.033], [10.562, 3.734, 16.074], [12.762, 7.625, 16.023], [8.23, 2.326, 17.2], [10.509, 6.3, 17.308], [3.585, 2.322, 17.212], [5.91, 6.323, 17.135], [3.602, 4.988, 18.265], [1.285, 0.974, 18.149], [8.227, 4.988, 18.364], [5.912, 0.972, 18.21]]}}], "notes_on_the_results": {"notes": ["the search could add or remove atoms at the chemical potentials given, as if from a reservoir, and the interface energy includes what that gained; had the two crystals been their only source, with pure elements left over, the same cells would give 2.07 J/m², or less if those elements reacted in turn"]}, "run_times": ["structure search with the learned potential PET-MAD, 2 runs (165 to 198 atoms): 703 to 810 s each on 16 vCPUs (AMD EPYC).", "r²SCAN relaxation in our DFT code, 2 runs (165 to 198 atoms): 109 to 147 s each on 16 vCPUs (Intel Xeon).", "r²SCAN single point in our DFT code (165 atoms): 807 s on 16 vCPUs (Intel Xeon).", "r²SCAN single point in our DFT code (198 atoms): 891 s on 16 vCPUs (Intel Xeon)."]}